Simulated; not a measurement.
{"formula": "C4H6CuO6", "space_group": "P2_1/c", "property": "Bader charges", "method": {"name": "r²SCAN+rVV10, with Bader's analysis of the density", "program": "our DFT code", "known_error": "In our tests on over 100 crystals, our DFT code's and VASP's mean charges of an element differed by 0.01 e in the median, and by about 0.3 e at most, in perchlorates, where our DFT code's match a calculation with all the electrons."}, "notes": ["Sites are numbered by element in the order of the structure's list, and are given only where an element's atoms differ by 0.05 e or more.", "A Bader charge is not an oxidation state: in a salt it's usually smaller, and in an alloy it also counts how the atoms share the space.", "Our own script averages the atoms' charges, and gives any maximum of the density on a bond between two like atoms of a non-metal or metalloid to those atoms.", "The remaining notes are on the crystal's structure and ground state.", "r²SCAN binds monovalent Cu in oxides too weakly against divalent Cu and the metal, by about 0.1 eV for each Cu atom in our test against measurement. So it makes Cu₂O unstable against CuO and Cu, though the real one is stable.", "Without a U, the gap in r²SCAN+rVV10 of a compound with moments on an open d shell can be several times too narrow.", "r²SCAN+rVV10 can choose the wrong magnetic order, or give one to a crystal that really has none."], "caution": "The crystal's structure or ground state is in some doubt; see the notes after the results.", "values": {"mean_charges_e": {"Cu": 1.28, "H": 0.28, "C": 1.08, "O": -1.22}, "charges_of_unlike_sites_e": {"H1": 0.07, "H2": 0.12, "H3": 0.66, "C1": 1.71, "C2": 0.45, "O1": -1.26, "O2": -1.21, "O3": -1.17}, "mean_basin_volumes_Å3": {"Cu": 9.4, "H": 4.3, "C": 6.3, "O": 14.7}}, "structure": {"cell": {"a": 5.1, "b": 6.603, "c": 9.568, "beta": 112.81}, "sites": [["Cu", "2a", 0, 0, 0], ["H", "4e", 0.199, -0.0087, 0.4196], ["H", "4e", 0.3284, 0.195, 0.3418], ["H", "4e", 0.459, 0.1964, 0.0821], ["C", "4e", 0.1172, 0.7059, 0.2085], ["C", "4e", 0.184, 0.1543, 0.3971], ["O", "4e", 0.2265, 0.6181, 0.3338], ["O", "4e", 0.2483, 0.66, 0.6651], ["O", "4e", 0.2512, 0.2366, 0.0357]], "relaxed_in": "r²SCAN+rVV10", "starting_structure": "a measured one from the Crystallography Open Database"}, "ground_state": {"method": "r²SCAN+rVV10", "program": "our DFT code", "energy_above_hull_meV_per_atom": 152, "magnetic_order": "ferromagnetic", "kind_of_order_is_decided_in_this_method": false}, "notes_on_the_results": {"notes": ["The remaining notes are on the crystal's structure and ground state.", "Its volume ends 10% smaller and its cell's b ends 10% shorter than in the measured structure from which it began. The calculation leaves out thermal and zero-point expansion.", "The magnetic order is undecided, since the lowest states are too close to rank with confidence.", "The gap depends on the order: in r²SCAN+rVV10 and on the same k-points, another state, with opposed spins and no net moment, has a gap that is 0.06 eV wider."]}, "run_times": {"this_property": ["Our DFT code, r²SCAN+rVV10 single point with Bader charges (34 atoms, 160 k-points, spin-polarised): 51 s on 16 vCPUs (AMD EPYC)."]}}